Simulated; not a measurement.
{"formula": "KHfS2F", "space_group": "P2_1/m", "property": "point defect", "of": {"defect": "interstitial S"}, "method": {"name": "r²SCAN supercell at one k-point, searched from several starting structures in PBEsol, relaxed in VASP, given its energies by single points in our DFT code, corrected for its size, and set against HSE06's band edges", "program": "VASP 6.6.1 for the supercells' structures, with our DFT code for their energies, our DFT code for the band edges and the permittivity, and pydefect 0.10.1 for the correction", "known_error": "This sort of defect wasn't checked systematically, but donors' levels deeper than 0.1 eV were 0.4 eV from measured ones on average, and anion vacancies' 0.6 eV; formation energies were 0.5 eV off for Schottky and Frenkel pairs, nearly all in halides, and a like calculation of neutral oxygen vacancies was 0.8 eV off. All those tests but the oxygen vacancies' had VASP's energies for the supercells, and not our DFT code's. The cells weren't relaxed again in our DFT code, which would usually change the energies only slightly. A capture's relaxation and emission peak are more sensitive to that."}, "notes": ["Charges from +4 to −2 were calculated, in a supercell of 50 atoms whose images lie 10.3 Å apart. There, at one mean-value k-point, away from Γ, VASP relaxed 32 defect structures with PBEsol, and then, with r²SCAN, the best at each charge that the defect held. A relaxation stops, often at its first step in the second functional, once it is predicted to gain under 4 meV more in the first or 8 meV in the second, and that gain is counted. One that runs out of steps may have up to 50 meV left. The size correction (after Kumagai and Oba) uses a static permittivity of 6 to 27 by axis.", "The remaining notes are on the crystal's structure and ground state.", "The gap in r²SCAN is typically 20 to 30% too narrow, by our tests."], "caution": "Some of these results are doubtful; see the notes after them.", "values": {"host_band_gap_eV": 2.75, "stable_charges": [2, 0, -1, -2], "transition_levels": [{"charges": "+2/0", "above_valence_band_eV": 0.39, "below_conduction_band_eV": 2.36}, {"charges": "0/-1", "above_valence_band_eV": 2.68, "below_conduction_band_eV": 0.07}, {"charges": "-1/-2", "above_valence_band_eV": 2.69, "below_conduction_band_eV": 0.06}], "formation_energy_with_fermi_level_at_valence_band_top_eV": {"+4": 0.65, "+3": 0.25, "+2": -0.01, "+1": 0.65, "0": 0.77, "-1": 3.45, "-2": 6.14}, "formation_energy_with_fermi_level_in_mid_gap_eV": 0.77, "growth_for_these_energies": {"favours_the_defect": "most", "chemical_potentials_from_elements_at_0_K_eV": {"S": 0.0}, "in_equilibrium_with": ["elemental S"]}, "opposite_growth": {"chemical_potentials_from_elements_at_0_K_eV": {"S": -2.21}, "in_equilibrium_with": ["solid K₂HfS₂F₂ from our own calculations", "solid HfS from the Materials Project"], "adds_to_formation_energy_eV": 2.21}, "unpaired_electrons": {"+2": 0, "0": 0, "-1": 1, "-2": 0}, "capture_of_a_carrier": {"charge_before": 2, "captures": "electron", "zero_phonon_line_eV": 2.08, "relaxation_energy_eV": null, "mean_phonon_energy_meV": null, "huang_rhys_factor": null, "classical_barrier_to_nonradiative_capture_eV": null, "emission_peak_if_radiative_eV": null, "emission_width_at_300_K_eV": null}}, "structure": {"cell": {"a": 7.565, "b": 3.702, "c": 8.61, "beta": 107.87}, "sites": [["K", "2e", 0.203, 0.25, 0.3039], ["Hf", "2e", 0.3259, 0.25, 0.8231], ["S", "2e", 0.657, 0.25, 0.3662], ["S", "2e", 0.6822, 0.25, 0.9657], ["F", "2e", 0.0506, 0.25, 0.7591]], "relaxed_in": "r²SCAN", "starting_structure": "a guess, made by putting other elements into another crystal's structure, and relaxing or resizing it with learned potentials"}, "ground_state": {"method": "r²SCAN", "program": "our DFT code", "energy_above_hull_meV_per_atom": 0, "magnetic_order": "none"}, "notes_on_the_results": {"notes": ["Aligned by the mean electrostatic potential, HSE06's valence-band top lies 0.34 eV below r²SCAN's, and its conduction-band bottom 0.20 eV above r²SCAN's, whose gap is 2.21 eV with the supercell's settings. These values leave out spin–orbit coupling, which hardly changes the ground state's gap. Unless it is said below, a deep level stays put while those edges move, so its depth changes by that edge's shift.", "The formation energies and levels are from single points in our DFT code with r²SCAN, at the same k-point, on the structures that VASP relaxed: the perfect cell's and the defect's at charges of +4, +3, +2, +1, 0, −1 and −2. The elements' energies are our DFT code's too, as the chemical potentials are. The structures, the spins, the orbitals that decide which states count and the relaxation that follows a capture are VASP's. So are r²SCAN's own gap and band edges above, and the energy by which the perfect crystal traps a carrier, which therefore compares only roughly with the energies here.", "The level (+2/0) takes more than one electron at once (negative U), and there the charge +1 lies 0.27 eV higher.", "At a charge of −2, it has 3 Hf at 2.56 to 2.66 Å, 3 S at 2.79 to 2.90 Å and 1 K at 3.08 Å, and one S atom has moved 1.2 Å away from it. At a charge of −1, with one unpaired electron and 87% of the atoms' spin on two S, it has 1 S at 2.52 Å, 2 Hf at 2.60 Å, 2 F at 2.87 Å and 1 K at 3.00 Å, and one S atom has moved 1.0 Å away from it. At a charge of 0, it has 1 S at 2.06 Å, and one S atom has moved 0.7 Å away from it. At a charge of +2, it has 2 S at 2.08 Å, and one S atom has moved 0.9 Å off its site.", "At a charge of +4 it or the atoms near it can rearrange, but the best such structure that was found misses being stable by 0.66 eV where it comes nearest: it has 3 S at 2.05 to 2.15 Å, and one K atom has moved 1.4 Å away from it.", "At a charge of +2 the defect can capture an electron from the conduction-band bottom, which frees 2.08 eV. The energy that the atoms then give to phonons is uncertain, since before they move the captured carrier may lie partly in a band, so it isn't given, and nor is what follows from it. Any error in HSE06's gap passes into these energies. This capture is at the level (+2/+1), 0.66 eV above the valence-band top and 2.08 eV below the conduction-band bottom. That isn't among the levels above, since the state at a charge of +1 misses being stable by 0.27 eV where it comes nearest. In that state, with one unpaired electron and 74% of the atoms' spin on three S, it has 1 S at 2.00 Å, and one S atom has moved 1.1 Å away from it.", "At a charge of +4 and −2 at least one starting structure didn't settle, or rearranged the whole cell, and is left out. That near the conduction-band bottom, and at so high a charge, (−1/−2) may not lie in the gap at all, given the error of the correction for the cell's size. Not every starting structure settled in the search for a distortion that traps a hole at a charge of −2, so a lower state at a charge of −1 may have been missed.", "These further numbers aren't settled. At a charge of −1 the search for a trapped hole found one that is bound by 2.71 eV, but its level reached the gap's other edge, where this method can't follow it.", "F₂ is taken as no richer than at 1000 K and 1 bar, and all else is at 0 K. With the Fermi level less than 0.01 eV above the valence-band top its energy is below zero, so it would form until it had pushed the Fermi level back.", "The size correction reaches 3.3 eV, so the energy at a charge of +4 and +3 is less sure. The level (0/−1) lies inside r²SCAN's own conduction band, and would leave the gap if it moved with that edge to HSE06's. The level (−1/−2) lies inside r²SCAN's own conduction band, and would leave the gap if it moved with that edge to HSE06's. By this method, the last hole at a charge of +2 is bound hardly more deeply, if at all, than one that traps itself in the perfect crystal, which gains 0.26 eV with its self-interaction avoided. So it may belong or pass to the host, and that charge may not be stable. The charge −1 is stable by only 0.01 eV, which is within this method's error, so it may not be stable at all. Each charge's spin was chosen at a k-point that splits degenerate levels, and in PBEsol unless another came close there, so a higher one may be the true one. Only its likeliest places were calculated, so a lower one may have been missed. Only the nearest neighbours are listed, so longer bonds may be left out. HSE06 often makes so wide a gap too narrow, by a few tenths of an eV or, in the widest, by over 2 eV, so levels may lie further from one edge or both than is given, and one just inside the true gap may be missed. The edges' error also passes into the formation energies of charged states, and of those with a shallow or localised carrier."]}, "run_times": {"this_property": ["Our DFT code, r²SCAN single point (10 atoms, 36 k-points): 15 s on 4 vCPUs (Intel Xeon).", "Our DFT code, HSE06 single point with band energies (10 atoms, 48 k-points, bands at 2 k-points): 1.9 min on 16 vCPUs (Intel Xeon).", "Our DFT code, r²SCAN single point with band energies (10 atoms, 80 k-points, bands at 4 k-points): 20 s on 4 vCPUs (Intel Xeon).", "Our DFT code, r²SCAN DFPT Γ-point phonons, permittivity and Born charges with their ground state (10 atoms, 72 k-points, further k-points of its own for the field's response): 42 s on 16 vCPUs (AMD EPYC).", "pydefect, finite-size charge corrections, 40 runs: 2 to 3 s each on 4 vCPUs, summing to 85 s.", "Our DFT code, r²SCAN single point, 8 runs (1 k-point): from 24 s (50 atoms) to 58 s (51 atoms, spin-polarised, charged cell) on 4 vCPUs (Intel Xeon), summing to 5.8 min.", "Its runs, timed or not, include those on the perfect crystal, and any on an element, but not those behind its hull of competing phases."]}}